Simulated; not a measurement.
{"formula": "CuAlTe2", "space_group": "Pm", "property": "one free layer's structure and bands, and the energy to peel it off the crystal", "method": {"name": "r²SCAN+rVV10, with HSE06 for the gap that is marked so", "program": "dft", "known_error": "In our tests its exfoliation energies lay within the wide scatter of measurements for three crystals and 35% under the one measurement for a fourth, the gaps of 11 monolayers were on average a fifth narrower than tunnelling spectra give on a substrate (which itself narrows them), and the ionisation energies of three dichalcogenides were within 0.15 eV of the usual values on a substrate, so that with the narrow gaps their affinities came out 0.4 to 0.6 eV too large, while wide-gap BN's ionisation energy was 1.5 eV too small. Those tests were all without HSE06."}, "notes": ["The layer's other figures leave out spin–orbit coupling.", "The shortest contact between the crystal's layers is Te–Te.", "The layer was relaxed with about 14 Å of vacuum between its images, keeping its symmetry, and wasn't tested for distortions or unstable vibrations. Its cell is converged to about 0.3% by its stress, with any steps made between relaxations in fixed cells.", "The space group and the ground state are the bulk crystal's, as are the sizes of the errors in the later notes, though their warnings about the method hold for the layer too.", "The remaining notes are on the crystal's structure and ground state.", "r²SCAN+rVV10 puts Cu's and Ag's filled d levels too high, so such a compound's gap is typically 0.6 to 1.1 eV too narrow, and can close.", "With spin–orbit coupling a gap in r²SCAN+rVV10 is usually too narrow, so it needn't be nearer the real one than the gap without."], "caution": "Some of these results are doubtful; see the notes after them.", "structure": {"free_layer": {"layer_group_in_its_standard_setting": "pm11", "cell": {"a": 4.073, "b": 4.079, "gamma": 90.0}, "columns": ["element", "x", "y", "height_Å"], "atoms": [["Cu", 0.0, 0.2267, -0.008], ["Al", 0.5, 0.7726, 0.001], ["Te", 0.5, 0.2787, -1.697], ["Te", 0.0, 0.737, 1.697]], "relaxed_in": "r²SCAN+rVV10"}, "bulk_crystal": {"cell": {"a": 4.091, "b": 4.085, "c": 6.309, "beta": 90.81}, "sites": [["Cu", "1a", 0, 0, 0], ["Al", "1b", 0.4561, 0.5, 0.9987], ["Te", "1a", 0.4845, 0, 0.7301], ["Te", "1b", 0.9565, 0.5, 0.2677]], "relaxed_in": "r²SCAN+rVV10", "starting_structure": "a calculated one from the Alexandria database"}}, "values": {"exfoliation_energy_meV_per_Å2": 17.5, "exfoliation_energy_meV_per_atom": 73, "layer_band_gap_eV": 1.48, "layer_gap_is_direct": true, "layer_valence_top_at": "Γ", "layer_conduction_bottom_at": "Γ", "layer_band_gap_hse06_eV": 1.99, "layer_band_gap_with_spin_orbit_eV": 1.33, "layer_ionisation_energy_eV": 4.74, "layer_electron_affinity_eV": 3.26, "layer_magnetic_order": "none", "layer_thickness_between_outermost_nuclei_Å": 3.39, "layer_strain_when_freed_percent": -0.3, "layer_spacing_in_the_crystal_Å": 6.31, "shortest_contact_between_layers_Å": 4.07}, "ground_state": {"method": "r²SCAN+rVV10", "program": "dft", "energy_above_hull_meV_per_atom": 55, "magnetic_order": "none"}, "notes_on_the_results": {"notes": ["Where the edges lie is less sure than the gap, since other valleys may come close.", "In HSE06, by the DFT code, at the same positions and without spin–orbit coupling, the layer's gap is 1.99 eV, direct or nearly so. The crystal's gap in HSE06 is 1.51 eV.", "In the DFT code's r²SCAN+rVV10, the layer's gap is 1.33 eV with spin–orbit coupling and 1.48 eV without.", "The remaining notes are on the crystal's structure and ground state.", "The crystal lies 55 meV per atom above another structure of this formula, a measured one (COD 1542203) in space group I-42d."]}, "run_times": {"this_property": ["r²SCAN+rVV10 single point, 6 runs (4 atoms): from 8 s (180 k-points) to 10 s (36 k-points, cell with vacuum) on 4 vCPUs (AMD EPYC), summing to 52 s.", "r²SCAN+rVV10 relaxation in a fixed cell, 4 runs (4 atoms, 36 k-points, cell with vacuum, 4 steps): 9 to 14 s each on 4 vCPUs (AMD EPYC), summing to 47 s.", "r²SCAN+rVV10 single point with band energies, 4 runs (4 atoms, cell with vacuum): from 16 s (32 k-points, bands at 47 k-points) to 21 s (36 k-points, bands at 73 k-points) on 4 vCPUs (AMD EPYC), summing to 75 s.", "HSE06 single point with band energies, 2 runs (4 atoms): 20 s (168 k-points, bands at 4 k-points) and 25 s (50 k-points, bands at 7 k-points) on 16 vCPUs (AMD EPYC).", "r²SCAN+rVV10+SOC single point with band energies (4 atoms, 24 k-points, bands at 12 k-points, cell with vacuum): 23 s on 4 vCPUs (AMD EPYC).", "r²SCAN+rVV10+SOC single point with band energies (4 atoms, 24 k-points, with a search for the band edges over many further k-points, cell with vacuum): 10 s on 16 vCPUs (AMD EPYC).", "Together these used 28 vCPU-minutes."]}}